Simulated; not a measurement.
{"formula": "In5Ga2Sn", "space_group": "P-1", "property": "Bader charges", "method": {"name": "r²SCAN, with Bader's analysis of the density", "program": "our DFT code", "known_error": "In our tests on over 100 crystals, our DFT code's and VASP's mean charges of an element differed by 0.01 e in the median, and by about 0.3 e at most, in perchlorates, where our DFT code's match a calculation with all the electrons."}, "notes": ["A Bader charge is not an oxidation state: in a salt it's usually smaller, and in an alloy it also counts how the atoms share the space.", "Our own script averages the atoms' charges, and gives any maximum of the density on a bond between two like atoms of a non-metal or metalloid to those atoms.", "Electrons between the atoms, as in an electride, count as an atom's unless the density has a maximum there.", "The values leave out spin–orbit coupling.", "The remaining notes are on the crystal's structure and ground state.", "r²SCAN puts grey tin, the reference for Sn, about 0.1 eV per atom too far below white tin, the metal (against the real difference in Mehl et al., arXiv:2010.07168). So a metal's formation energy can be about 0.1 eV too high for each Sn atom, as our fit to measured intermetallics also finds, with a wide scatter. That changes its energy above the hull only where elemental Sn is a competing phase."], "structure": {"cell": {"a": 4.193, "b": 6.403, "c": 7.831, "alpha": 97.32, "beta": 92.98, "gamma": 106.07}, "sites": [["In", "1a", 0, 0, 0], ["In", "2i", 0.5289, 0.1202, 0.7265], ["In", "2i", 0.545, 0.3952, 0.281], ["Ga", "2i", -0.0268, 0.7856, 0.5184], ["Sn", "1c", 0, 0.5, 0]], "relaxed_in": "r²SCAN", "starting_structure": "a calculated one from the Alexandria database"}, "values": {"mean_charges_e": {"In": 0.11, "Ga": -0.21, "Sn": -0.13}, "mean_basin_volumes_Å3": {"In": 25.4, "Ga": 21.7, "Sn": 29.2}}, "ground_state": {"method": "r²SCAN", "program": "our DFT code", "energy_above_hull_meV_per_atom": 74, "magnetic_order": "none"}, "run_times": {"this_property": ["Our DFT code, r²SCAN single point with Bader charges (8 atoms, 480 k-points): 22 s on 16 vCPUs (AMD EPYC)."]}}